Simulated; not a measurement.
{"formula": "Y2NiPt4Si3", "space_group": "P-4m2", "property": "Bader charges", "method": {"name": "r²SCAN, with Bader's analysis of the density", "program": "our DFT code", "known_error": "In our tests on over 100 crystals, our DFT code's and VASP's mean charges of an element differed by 0.01 e in the median, and by about 0.3 e at most, in perchlorates, where our DFT code's match a calculation with all the electrons."}, "notes": ["Sites are numbered by element in the order of the structure's list, and are given only where an element's atoms differ by 0.05 e or more.", "A Bader charge is not an oxidation state: in a salt it's usually smaller, and in an alloy it also counts how the atoms share the space.", "Our own script averages the atoms' charges, and gives any maximum of the density on a bond between two like atoms of a non-metal or metalloid to those atoms.", "Electrons between the atoms, as in an electride, count as an atom's unless the density has a maximum there.", "The values leave out spin–orbit coupling."], "values": {"mean_charges_e": {"Y": 1.84, "Ni": 0.05, "Pt": -1.65, "Si": 0.95}, "charges_of_unlike_sites_e": {"Pt1": -1.34, "Pt2": -1.34, "Pt3": -1.96, "Si1": 0.67, "Si2": 1.1}, "mean_basin_volumes_Å3": {"Y": 14.7, "Ni": 12.3, "Pt": 23.4, "Si": 11.6}}, "structure": {"cell": {"a": 4.137, "c": 9.94}, "sites": [["Y", "2g", 0, 0.5, 0.2389], ["Ni", "1a", 0, 0, 0], ["Pt", "1c", 0.5, 0.5, 0.5], ["Pt", "1d", 0, 0, 0.5], ["Pt", "2g", 0, 0.5, 0.8671], ["Si", "1b", 0.5, 0.5, 0], ["Si", "2g", 0, 0.5, 0.634]], "relaxed_in": "r²SCAN", "starting_structure": "a calculated one from the Alexandria database"}, "ground_state": {"method": "r²SCAN", "program": "our DFT code", "energy_above_hull_meV_per_atom": 59, "magnetic_order": "none"}, "run_times": {"this_property": ["Our DFT code, r²SCAN single point with Bader charges (10 atoms, 576 k-points): 57 s on 4 vCPUs (AMD EPYC)."]}}